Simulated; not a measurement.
{"formula": "BaGeTeO6", "space_group": "P-6c2", "property": "point defect", "of": {"defect": "K on Ba's site"}, "method": {"name": "r²SCAN supercell at one k-point, searched from several starting structures in PBEsol, relaxed in VASP, given its energies by single points in our DFT code, corrected for its size, and set against HSE06's band edges", "program": "VASP 6.6.1 for the supercells' structures, with our DFT code for their energies, our DFT code for the band edges and the permittivity, and pydefect 0.10.1 for the correction", "known_error": "Twenty-four acceptors' levels were 0.26 eV from measured ones on average, and mostly too deep, and localised holes were up to 0.8 eV too deep; formation energies were 0.5 eV off for Schottky and Frenkel pairs, nearly all in halides, and a like calculation of neutral oxygen vacancies was 0.8 eV off. All those tests but the oxygen vacancies' had VASP's energies for the supercells, and not our DFT code's. The cells weren't relaxed again in our DFT code, which would usually change the energies only slightly. A capture's relaxation and emission peak are more sensitive to that."}, "notes": ["Charges from +3 to −1 were calculated, in a supercell of 72 atoms whose images lie 10.2 Å apart. There, at one mean-value k-point, away from Γ, VASP relaxed 16 defect structures with PBEsol, and then, with r²SCAN, the best at each charge that the defect held. A relaxation stops, often at its first step in the second functional, once it is predicted to gain under 4 meV more in the first or 8 meV in the second, and that gain is counted. One that runs out of steps may have up to 50 meV left. The size correction (after Kumagai and Oba) uses a static permittivity of 7.7 to 9.7 by axis.", "The remaining notes are on the crystal's structure and ground state.", "The gap in r²SCAN is typically 20 to 30% too narrow, by our tests."], "caution": "Some of these results are doubtful; see the notes after them.", "values": {"host_band_gap_eV": 4.95, "stable_charges": null, "transition_levels": [{"charges": "+1/0", "above_valence_band_eV": null, "below_conduction_band_eV": null}, {"charges": "0/-1", "above_valence_band_eV": 1.16, "below_conduction_band_eV": 3.79, "kind": "hole localised at the defect"}], "formation_energy_with_fermi_level_at_valence_band_top_eV": {"+1": null, "0": 1.93, "-1": 3.09}, "formation_energy_with_fermi_level_in_mid_gap_eV": 0.61, "growth_for_these_energies": {"favours_the_defect": "most", "chemical_potentials_from_elements_at_0_K_eV": {"K": -2.85, "Ba": -6.63}, "in_equilibrium_with": ["O₂ gas at 1000 K and 1 bar", "solid K₄Ge₉O₂₀ from the Materials Project", "solid K₂Te₄O₉ from the Materials Project", "solid K₂Te₂O₅ from the Materials Project"]}, "unpaired_electrons": {"+1": 0, "0": 1, "-1": 0}, "capture_of_a_carrier": {"charge_before": 0, "captures": "electron", "zero_phonon_line_eV": 3.79, "relaxation_energy_eV": 1.26, "mean_phonon_energy_meV": 59, "huang_rhys_factor": 21.4, "classical_barrier_to_nonradiative_capture_eV": 1.27, "emission_peak_if_radiative_eV": 2.53, "emission_width_at_300_K_eV": 0.71}}, "structure": {"cell": {"a": 5.109, "c": 11.669}, "sites": [["Ba", "2b", 0, 0, 0.25], ["Ge", "2c", "1/3", "2/3", 0], ["Te", "2e", "2/3", "1/3", 0], ["O", "12l", 0.0039, 0.3885, 0.093]], "relaxed_in": "r²SCAN", "starting_structure": "a calculated one from the Open Quantum Materials Database"}, "ground_state": {"method": "r²SCAN", "program": "our DFT code", "energy_above_hull_meV_per_atom": 0, "magnetic_order": "none"}, "notes_on_the_results": {"notes": ["Aligned by the mean electrostatic potential, HSE06's valence-band top lies 0.79 eV below r²SCAN's, and its conduction-band bottom 0.33 eV above r²SCAN's, whose gap is 3.82 eV with the supercell's settings. These values leave out spin–orbit coupling, which hardly changes the ground state's gap. Unless it is said below, a deep level stays put while those edges move, so its depth changes by that edge's shift.", "The formation energies and levels are from single points in our DFT code with r²SCAN, at the same k-point, on the structures that VASP relaxed: the perfect cell's and the defect's at charges of +3, +2, +1 and −1, and also as the trapped hole distorts it. The elements' energies are our DFT code's too, as the chemical potentials are. The structures, the spins, the orbitals that decide which states count and the relaxation that follows a capture are VASP's. So are r²SCAN's own gap and band edges above, and the energy by which the perfect crystal traps a carrier, which therefore compares only roughly with the energies here. Any other structure's energy is VASP's, plus the two codes' difference at the nearest of those charges.", "At the level (0/−1) the hole is localised on a single O (one with 1 Ge, 1 K and 1 Te neighbours). Its energy is taken from the orbital that it empties, in the distorted cell with that orbital filled, since r²SCAN would spread it out, and moves with the valence-band top from r²SCAN to HSE06.", "At a charge of −1, it has 6 O at 2.71 Å, where Ba had 6 O at 2.69 Å. At a charge of +2, with one unpaired electron and 82% of the atoms' spin on two O, it has 6 O at 2.61 to 2.94 Å, where Ba had 6 O at 2.69 Å, and one O atom has moved 1.7 Å off its site, and two O have formed a bond of 1.34 Å. At a charge of 0 the defect has the localised hole. 82% of its orbital is on one O. The O's bond to Ge, of 1.90 Å, lengthens by 0.16 Å, its bond to Te, of 1.91 Å, lengthens by 0.13 Å, and its bond to K, of 2.71 Å, lengthens by 0.06 Å.", "At a charge of +1 it or the atoms near it can rearrange, but the best such structure that was found didn't come out stable: it has 6 O at 2.63 to 2.75 Å, where Ba had 6 O at 2.69 Å, and one O atom has moved 1.3 Å off its site, and two O have formed a bond of 1.51 Å.", "At a charge of 0 the defect can capture an electron from the conduction-band bottom, which frees 3.79 eV. The atoms then move, by 2.6 amu^½ Å in mass-weighted distance, and give 1.26 eV to phonons, so the emission peaks at 2.53 eV. Of that relaxation, 0.33 eV is the correction for the cell's size, mostly for the ions' polarisation beyond it. The motion and its forces are only those within the cell. By the forces that set off that motion, the phonons' mean energy is 59 meV, and so the Huang–Rhys factor is 21. That makes the band 0.64 eV wide at half its height in the cold, and 0.71 eV at 300 K. The two states' parabolas cross 1.3 eV up, which is the classical barrier to capture without light. Any error in HSE06's gap passes into these energies. Stiff modes rule the phonons' mean energy, so the Huang–Rhys factor is a lower bound. The electron is taken from its band's edge, though by this method it first traps itself in this crystal, by 0.46 eV, which would lower the zero-phonon line by as much. In our tests in GaN, this method's emission peaks were 0.15 to 0.9 eV too low.", "At a charge of +2, but for the move of the valence-band top to HSE06's, holes are bound hardly more deeply than in the perfect crystal, if at all, and may lie on the host. So that charge isn't counted. The closed shell at a charge of +1 came out unstable beside a stable open one, from whose structure it wasn't started. So a lower form or spin of it may have been missed, and its energy and levels aren't settled. By this method a hole also traps itself in the perfect crystal, by 0.85 eV, so no more than the rest of its depth binds it to the defect. Whether a charge more positive than +1 is stable isn't known, since that turns on an energy that this method can't give.", "These numbers aren't settled, and are only for information. The charges that came out stable are +2, 0 and −1.", "O₂ is taken as no richer than at 1000 K and 1 bar, and all else is at 0 K. With the Fermi level less than 1.86 eV below the conduction-band bottom its energy is below zero, so it would form until it had pushed the Fermi level back.", "Only the nearest neighbours are listed, so longer bonds may be left out. HSE06 often makes so wide a gap too narrow, by a few tenths of an eV or, in the widest, by over 2 eV, so levels may lie further from one edge or both than is given, and one just inside the true gap may be missed. The edges' error also passes into the formation energies of charged states, and of those with a shallow or localised carrier.", "At one or more charges, the potentials at the distant atoms, on which the correction for the supercell's size is aligned, disagree among themselves. So that correction is unusually uncertain there, and the values that it's likeliest to spoil aren't given."]}, "run_times": {"this_property": ["Our DFT code, r²SCAN single point, 7 runs: from 15 s (18 atoms, 50 k-points) to 53 s (72 atoms, 1 k-point) on 4 vCPUs, summing to 3.2 min.", "Our DFT code, HSE06 single point with band energies (18 atoms, 32 k-points, bands at 1 k-point): 45 s on 16 vCPUs (AMD EPYC).", "Our DFT code, r²SCAN single point with band energies, 2 runs (18 atoms, 108 k-points): 17 s (bands at 14 k-points) and 20 s (bands at 4 k-points) on 4 vCPUs.", "Our DFT code, r²SCAN DFPT Γ-point phonons, permittivity and Born charges with their ground state (18 atoms, 50 k-points, further k-points of its own for the field's response): 74 s on 16 vCPUs (Intel Xeon).", "pydefect, finite-size charge corrections, 21 runs: 2 to 4 s each on 4 vCPUs (AMD EPYC), summing to 51 s.", "Its runs, timed or not, include those on the perfect crystal, and any on an element, but not those behind its hull of competing phases."]}}